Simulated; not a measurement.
{"formula": "NaPb2AlF8", "space_group": "P-1", "property": "refractive index and optical absorption", "method": {"name": "r²SCAN by independent particles, moved to HSE06's gap, without excitons, local fields, phonons or spin–orbit coupling", "program": "dft", "known_error": "In our tests on 54 crystals with direct gaps over 1.2 eV, it missed the refractive index measured below the gap by 3% on average, while Abbe numbers were about a quarter too high, and absorption near the edge was often only half the measured."}, "notes": ["If p, d or f levels of Pb form a band edge, spin–orbit coupling mixes them, which can brighten a weak or forbidden transition, though not one that parity forbids, and can shrink the spread between polarisations.", "The onsets share the error of HSE06's gap. In our tests on ten halides of Tl or Pb, HSE06 without spin–orbit coupling missed the measured gap by 0.3 eV on average, either way.", "In our tests on five halides of Tl or Pb, HSE06's gap with the coupling was 0.4 to 1.0 eV narrower than the measured one.", "Coordinates of k are in the reciprocal axes of the conventional cell.", "The remaining notes are on the crystal's structure and ground state.", "Without spin–orbit coupling, the gap in r²SCAN of a halide of Tl or Pb is typically about 10% too narrow.", "With spin–orbit coupling a gap in r²SCAN is usually too narrow, so it needn't be nearer the real one than the gap without."], "caution": "Some of these results are doubtful; see the notes after them.", "values": {"refractive_index_at_long_wavelengths": 1.6, "electronic_permittivity": 2.54, "refractive_index_at_589_nm": 1.62, "refractive_index_at_589_nm_by_polarisation": {"at 17° from a": 1.6, "at 22° from b": 1.61, "nearly perpendicular to the ab plane": 1.64}, "birefringence_at_long_wavelengths": 0.043, "birefringence_at_589_nm": 0.045, "abbe_number": 43, "onset_of_direct_absorption_at_1_per_μm_eV": 6.21, "onset_above_band_gap_eV": 0.16, "onset_of_direct_absorption_at_10_per_μm_eV": 6.52, "direct_absorption_at_589_nm_per_μm": 0, "efficiency_of_an_ideal_solar_cell_0.5_μm_thick_by_direct_absorption_percent": 0.0}, "structure": {"cell": {"a": 5.044, "b": 5.365, "c": 7.037, "alpha": 83.96, "beta": 101.75, "gamma": 95.14}, "sites": [["Na", "1a", 0, 0, 0], ["Pb", "2i", 0.3936, 0.5166, 0.7235], ["Al", "1b", 0, 0, 0.5], ["F", "2i", 0.1004, 0.7389, 0.3929], ["F", "2i", 0.1986, 0.8962, 0.7418], ["F", "2i", 0.2869, 0.1921, 0.4423], ["F", "2i", 0.2706, 0.3438, 0.0174]], "relaxed_in": "r²SCAN", "starting_structure": "a calculated one from the Alexandria database"}, "ground_state": {"method": "r²SCAN", "program": "dft", "energy_above_hull_meV_per_atom": 64, "magnetic_order": "none"}, "notes_on_the_results": {"notes": ["Every transition is moved up by 0.83 eV, which makes the least direct gap 6.18 eV, as in HSE06. The band gap in HSE06 is 6.05 eV, and without phonons nothing is absorbed between the two.", "The transition across r²SCAN's least direct gap, at the zone-boundary point k = (0, 0.5, 0), is forbidden or nearly so: its Kane energy 2|p|²/m is under 0.01 eV. The first transition at that point whose mean Kane energy is 1 eV or more lies 0.45 eV higher.", "Some polarisation reaches 1 per μm at 6.19 eV, and at 6.35 eV all of them do, a spread of 0.16 eV. The first polarisation lies at 49° from c and the last at 35° from a, 85° apart.", "Up to 13 eV, the mean ε₂, smoothed by 0.1 eV, has peaks of 3.3 at 7.0 eV and 3.6 at 8.9 eV.", "Spin–orbit coupling, which is left out, narrows the least direct gap by 0.35 eV, and may move the onsets by as much.", "The remaining notes are on the crystal's structure and ground state.", "The crystal's relaxation moved far from the starting structure.", "Started from a learned potential's guess instead, DFT relaxes the crystal into another form, with space group P-1 and 16.28 Å³ per atom, which is 21 meV per atom lower, and which the energy above the hull doesn't count."]}, "run_times": {"this_property": ["HSE06 single point with band energies (12 atoms, 32 k-points, bands at 6 k-points): 13 s on 16 vCPUs (Intel Xeon).", "r²SCAN single point with independent-particle optics (12 atoms, 96 k-points, 24-point k-mesh for the optics, 87 bands, k·p interpolation between the k-points): 1.7 min on 4 vCPUs (Intel Xeon).", "r²SCAN single point with independent-particle optics (12 atoms, 96 k-points, 1 k-point for the optics, 25 empty bands): 23 s on 4 vCPUs (Intel Xeon).", "Together these used 12 vCPU-minutes."]}}